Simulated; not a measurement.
{"formula": "Cu2RuO5", "space_group": "P4mm", "property": "vacancy", "of": {"defect": "O vacancy", "charge": 0}, "method": {"name": "r²SCAN+rVV10 supercell, relaxed in a fixed cell", "program": "dft", "known_error": "In 25 pure metals the vacancy's energy was 0.3 eV from the measured one on average and up to 1.1 eV off, and O's in twelve oxides 0.8 eV and up to 1.9; no alloy or metallic compound was checked, and of magnetic compounds only two oxides, whose O vacancies were 0.3 and 0.9 eV too high."}, "notes": ["Only the neutral defect was calculated, though in a crystal with a gap a charged one may cost less.", "An element's sites are numbered in the order in which the structure lists them.", "The remaining notes are on the crystal's structure and ground state.", "r²SCAN binds monovalent Cu in oxides too weakly against divalent Cu and the metal, by about 0.1 eV for each Cu atom in our test against measurement. So it makes Cu₂O unstable against CuO and Cu, though the real one is stable.", "Without a U, the gap in r²SCAN+rVV10 of a compound with moments on an open d shell can be several times too narrow.", "r²SCAN+rVV10 can choose the wrong magnetic order, or give one to a crystal that really has none."], "caution": "Some of these results are doubtful; see the notes after them.", "values": {"formation_energy_with_its_atom_put_in_its_element_eV": null, "element_as": null, "change_of_net_moment_muB": null}, "structure": {"cell": {"a": 5.375, "c": 4.867}, "sites": [["Cu", "2c", 0.5, 0, 0], ["Ru", "1a", 0, 0, 0.1896], ["O", "1a", 0, 0, 0.5296], ["O", "4d", 0.2285, 0.2285, 0.0364]], "relaxed_in": "r²SCAN+rVV10", "starting_structure": "a calculated one from the Alexandria database"}, "ground_state": {"method": "r²SCAN+rVV10", "program": "dft", "energy_above_hull_meV_per_atom": 179, "magnetic_order": "antiferromagnetic"}, "notes_on_the_results": {"notes": ["Another defect let the crystal relax to a form that is 14 meV per atom lower, so the crystal is unstable at 0 K, and these numbers are for the undistorted form.", "Its energy isn't settled. The supercell's run with the atom put back didn't finish, so it isn't known how much the crystal itself gains by distorting. Of the 37 atoms over 5.1 Å away, it moves 11 by more than the 0.5 Å that is allowed. The largest such move is O's 2.42 Å, so the supercell may be too small for it, or the crystal unstable. In a supercell of 64 atoms that repeats every 10.7 Å, the calculation gave 1.52 eV for the vacancy on O2, against O₂ molecules. A lone vacancy's energy in this crystal may be very different, so nothing here counts as a value. A learned potential (PET-OMat) gave DFT its first guess.", "The remaining notes are on the crystal's structure and ground state.", "The crystal's relaxation began in space group Cm with 8 atoms in the primitive cell, and ended within 0.03 Å of the higher symmetry of space group P4mm."]}, "run_times": {"this_property": ["The learned potential PET-OMat, relaxations of a supercell with a vacancy (63 atoms, 5 defect positions): 3.5 min on 16 vCPUs (AMD EPYC).", "r²SCAN+rVV10 relaxation in a fixed cell, 13 runs (63 atoms, 12 k-points, spin-polarised): from 2.5 min (13 steps) to 14 min (15 steps) on 16 vCPUs, summing to 89 min.", "r²SCAN+rVV10 single point, 8 runs (spin-polarised): from 9 s (8 atoms, 96 k-points) to 5.0 min (63 atoms, 48 k-points) on 16 vCPUs, summing to 13 min.", "r²SCAN+rVV10 relaxation in a fixed cell, with its SCF unconverged (64 atoms, 12 k-points, spin-polarised, 3 steps): 66 min on 16 vCPUs (Intel Xeon).", "r²SCAN+rVV10 relaxation in a fixed cell, unfinished (64 atoms, 12 k-points, spin-polarised): 5.0 h on 32 vCPUs (Intel Xeon).", "Together these used 206 vCPU-hours.", "Its runs, timed or not, include those on the perfect crystal, but not any shared ones behind its element's energy."]}}